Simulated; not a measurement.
{"formula": "Ag3Sn", "space_group": "Pmmn", "property": "dilute substitutional solute", "of": {"solute": "Mg"}, "method": {"name": "r²SCAN supercell, relaxed in a fixed cell and corrected for its strain", "program": "dft", "known_error": "In pure non-magnetic metals, plain r²SCAN missed 22 measured heats of solution by 0.13 eV on average and up to 0.5, 32 changes of volume by 0.6 Å³ and up to 3.8, with transition metals' the worst, and 18 bindings with a vacancy by 0.07 eV and up to 0.2, and all three heats at saturation were 0.3 to 0.7 eV too high; no compound was checked."}, "notes": ["One atom of Mg took the place of one of Sn or Ag in a supercell of 48 atoms that repeats every 9.3 Å, and the atoms were relaxed in the fixed cell. Each of three unlike sites was calculated.", "No site between the atoms was calculated. Each relaxation kept its starting symmetry, so a lower form with less would have been missed. Zero-point motion and the entropy of vibrations are left out.", "An element's sites are numbered in the order in which the structure lists them.", "The values leave out spin–orbit coupling.", "The remaining notes are on the crystal's structure and ground state.", "r²SCAN puts grey tin, the reference for Sn, about 0.1 eV per atom too far below white tin, the metal (against the real difference in Mehl et al., arXiv:2010.07168). So a metal's formation energy can be about 0.1 eV too high for each Sn atom, as our fit to measured intermetallics also finds, with a wide scatter. That changes its energy above the hull only where elemental Sn is a competing phase."], "values": {"replaces": "Sn", "heat_of_solution_from_its_element_eV": -0.5, "chemical_potential_of_the_replaced_atom_for_that_heat_from_its_element_eV": 0.0, "heat_of_solution_at_saturation_eV": 0.02, "change_of_volume_Å3_per_solute_atom": -5.6}, "structure": {"origin_choice": 2, "cell": {"a": 4.801, "b": 6.005, "c": 5.219}, "sites": [["Ag", "2a", 0.25, 0.25, 0.1731], ["Ag", "4e", 0.25, 0.0004, 0.6623], ["Sn", "2b", 0.25, 0.75, 0.1679]], "relaxed_in": "r²SCAN", "starting_structure": "a measured one from the Crystallography Open Database"}, "ground_state": {"method": "r²SCAN", "program": "dft", "energy_above_hull_meV_per_atom": 19, "magnetic_order": "none"}, "notes_on_the_results": {"notes": ["Its heat of solution on Sn is −0.50 eV, counted from hcp Mg (space group P6_3/mmc), so dissolving it gives off heat. That is for the growth of the host that favours the solute most, with a chemical potential, counted from the element at 0 K, of 0.00 eV for Sn, in equilibrium with elemental Ag. It would be −0.45 eV on Ag1 and −0.43 eV on Ag2, in the growth that favours each. At saturation the heat on Sn is 0.02 eV, with chemical potentials, counted from the elements at 0 K, of −0.52 eV for Mg and 0.00 eV for Sn, in equilibrium with elemental Sn and solid Mg₃Ag₁₃ (structure by analogy). With little or no cost even then, it may dissolve far beyond the dilute limit, or form a compound that isn't listed.", "Relaxing moves the nearest atoms: 12 Ag by 0.04 Å inwards on average. By the cell's stress and the host's bulk modulus, each atom of Mg would shrink the crystal by 5.6 Å³, or 30% of a mean atom's volume. No moment was put on the solute."]}, "run_times": {"this_property": ["Choice of a supercell: 3 s on 16 vCPUs (Intel Xeon).", "r²SCAN single point, 10 runs: from 12 s (8 atoms, 1,134 k-points) to 6.5 min (48 atoms, 189 k-points) on 16 vCPUs (AMD EPYC), summing to 20 min.", "r²SCAN relaxation in a fixed cell, 6 runs (48 atoms, 18 k-points): from 36 s to 60 s (both of those: 3 steps) on 16 vCPUs (AMD EPYC), summing to 4.7 min.", "Together these used 6.7 vCPU-hours.", "Its runs, timed or not, include those on the perfect crystal, but not any shared ones behind its elements' energies and its competing phases."]}}